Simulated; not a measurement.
{"formula": "TiPd5Al4", "space_group": "P4/mmm", "property": "magnetic ground state among collinear orders", "method": {"name": "r²SCAN", "program": "dft", "known_error": "On metals with no moment on V to Ni or in an f shell in our tests, it told rightly whether a magnet has a net moment or is an antiferromagnet in 4 of 7, gave moments to 7 of 18 that have no magnetic order, and made weak magnets' moments several times too large. Its competing phases and elements may have used any of our builds. Put on one zero, their energies agreed within 0.13 meV per atom in nine of ten, but about one magnetic run in fifty ended in another state."}, "notes": ["The moments are spins alone, and a site's is that within a sphere whose radius is about 0.4 of its atom's shortest bond.", "A label such as Pd2 counts that element's sites, in the structure's order.", "r²SCAN can give a metal moments that are too large, or that the real one lacks, and can choose the wrong order."], "caution": "Some of these results are doubtful; see the notes after them.", "values": {"magnetic_order": "antiferromagnetic", "kind_of_order_is_decided_in_this_method": false, "net_moment_μB_per_formula_unit": 0.0, "site_moments_μB": {"Ti": [0.76, -0.76], "Pd2": [0.04, -0.04]}, "list_of_orders": [{"order": "parallel spins", "energy_meV_per_magnetic_atom": 0}, {"order": "the ground state's order (spins opposed in none of the Ti–Ti pairs at 2.99 Å, none at 4.23 Å and all at 16.20 Å)", "energy_meV_per_magnetic_atom": 1.3}, {"order": "spins opposed in 1/4 of the Ti–Ti pairs at 2.99 Å, half at 4.23 Å and none at 16.20 Å", "energy_meV_per_magnetic_atom": 17.5}, {"order": "spins opposed in half of the Ti–Ti pairs at 2.99 Å, half at 4.23 Å and none at 16.20 Å", "energy_meV_per_magnetic_atom": 37}]}, "structure": {"cell": {"a": 2.992, "c": 16.195}, "sites": [["Ti", "1a", 0, 0, 0], ["Pd", "1d", 0.5, 0.5, 0.5], ["Pd", "2h", 0.5, 0.5, 0.1148], ["Pd", "2h", 0.5, 0.5, 0.3054], ["Al", "2g", 0, 0, 0.2073], ["Al", "2g", 0, 0, 0.4027]], "relaxed_in": "r²SCAN", "starting_structure": "a calculated one from the Alexandria database"}, "ground_state": {"method": "r²SCAN", "program": "dft", "energy_above_hull_meV_per_atom": 36}, "notes_on_the_results": {"notes": ["By their coarse meshes of k-points, the list's energies can be several meV off.", "The magnetic order is undecided, since the lowest states are too close to rank with confidence. One of them has a net moment of 1.0 μB per formula unit, and the values are for another. Spins are parallel out to 16.11 Å, and opposed in all of the Ti–Ti pairs at 16.20 Å and in all at 16.47 Å. The spins form alternating (001) layers, 16.2 Å apart.", "This is the lowest state found from nine collinear starts. The list's distances and energies, per Ti, are from rougher runs with fewer k-points, on the structure relaxed from parallel spins. With the full k-points, and relaxed only where that promised a gain, this state lies 2.1 meV per Ti below parallel spins. Relaxing this order promised next to no gain, so its structure is the one to which the parallel start relaxed. The list leaves out further states, from +50 up."]}}